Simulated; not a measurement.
{"formula": "MnP4", "space_group": "Cc", "property": "surface energy and band edges", "of": {"face": "(0 0 1)", "terminations": ["P, with P at 0.18 Å and Mn at 0.64 Å beneath it as cut", "P, with P at 0.27 Å and Mn at 0.71 Å beneath it as cut"]}, "method": {"name": "r²SCAN on a slab, with HSE06 for the band edges that are marked so", "program": "dft", "known_error": "In our tests on ten faces, ionisation energies were on average 0.4 eV off in HSE06 and 0.8 in r²SCAN, and up to 1.1 and 1.7 too low (MgO), and seven faces' affinities 0.3 and 0.4 eV off on average, and up to 0.9 and 1.2; the surface energy is untested."}, "notes": ["The slab has no spin, so any moment that Mn would take up at the face is left out.", "The band edges given are the crystal's own.", "Broken P–P bonds may be left dangling, and a face that rebonds can have a far lower energy and other band edges.", "The surface stress is rough: in our test on one face of a metal, it went from 0.8 to 1.9 N/m with the mesh and the thickness.", "The cut breaks 7.5 Mn–P (2.32 to 2.39 Å) and 3.7 P–P (2.24 Å) bonds per nm², for the two new faces together.", "The slab's two sides differ, so its energy and stress are their means, and any pair of numbers is in the order of the terminations.", "The slab is bare and stoichiometric. A learned potential (PET-OMat) chose its cut and starting positions, from which r²SCAN relaxed it, with its middle held. A reconstruction may have been missed."], "caution": "Some of these results are doubtful; see the notes after them.", "structure": {"cell": {"a": 5.096, "b": 10.503, "c": 10.859, "beta": 93.82}, "sites": [["Mn", "4a", 0, 0.1, 0], ["Mn", "4a", 0.2184, 0.2278, 0.2217], ["P", "4a", 0.0186, 0.1156, 0.7875], ["P", "4a", 0.0303, 0.4183, 0.7624], ["P", "4a", 0.1873, 0.4498, 0.9573], ["P", "4a", 0.1951, 0.2467, 0.4405], ["P", "4a", 0.2885, 0.0555, 0.5215], ["P", "4a", 0.3033, 0.2533, 0.021], ["P", "4a", 0.4135, 0.1199, 0.7113], ["P", "4a", 0.425, 0.4276, 0.6966]], "relaxed_in": "r²SCAN", "starting_structure": "a calculated one from the Materials Project", "slab": {"atoms": 40, "thickness_A": 21.7, "surface_cell": {"a": 5.1, "b": 5.84, "gamma": 64.1}}}, "values": {"mean_surface_energy_J_per_m2": 1.02, "ionisation_energy_eV": [5.32, 5.31], "electron_affinity_eV": [4.56, 4.55], "ionisation_energy_hse06_eV": [5.83, 5.88], "electron_affinity_hse06_eV": [4.11, 4.16], "work_function_eV": [5.35, 5.34], "mean_tensile_surface_stress_averaged_over_directions_N_per_m": 1.3, "outer_atoms_move_out_from_slab_middle_A": [{"P": -0.19}, {"P": -0.06}]}, "ground_state": {"method": "r²SCAN", "program": "dft", "energy_above_hull_meV_per_atom": 0, "magnetic_order": "none"}, "notes_on_the_results": {"notes": ["The slab has no gap, because its faces have states of their own or charge passes between them. Moments or a larger reconstruction could open a gap and lower the energy.", "HSE06 was run on a mesh that is coarse for a slab with no gap, so its band edges are less sure.", "The remaining notes are on the crystal's structure and ground state.", "At its size, the gap in r²SCAN is typically 20 to 40% too narrow, by our tests, and can be under half the real one."]}, "run_times": {"this_property": ["The learned potential PET-OMat, first guess at the structure, which DFT may not use (20 atoms): 9 s on 4 vCPUs (Intel Xeon).", "The learned potential PET-OMat, screening and relaxations of candidate slabs, 4 runs: from 85 s (at most 200 atoms, 1 face) to 6.1 min (at most 128 atoms, 14 faces) on 16 vCPUs, summing to 13 min.", "r²SCAN single point, 19 runs: from 22 s (40 atoms, 18 k-points, cell with vacuum) to 21 min (200 atoms, 25 k-points, cell with vacuum) on 16 vCPUs (Intel Xeon), summing to 86 min.", "r²SCAN single point, 6 runs: from 23 s (20 atoms, 16 k-points, cell with vacuum) to 5.3 min (20 atoms, 750 k-points) on 4 vCPUs, summing to 13 min.", "r²SCAN relaxation in a fixed cell, 2 runs (20 atoms, cell with vacuum): 46 s (20 k-points, 5 steps) and 69 s (56 k-points, 4 steps) on 4 vCPUs (Intel Xeon 6975P-C).", "r²SCAN relaxation in a fixed cell, 9 runs (cell with vacuum): from 35 s (60 atoms, 15 k-points, 8 steps) to 17 min (200 atoms, 16 k-points, 9 steps) on 16 vCPUs, summing to 42 min.", "HSE06 single point with band energies (20 atoms, 75 k-points, bands at 4 k-points): 1.8 min on 16 vCPUs (Intel Xeon).", "r²SCAN single point with band energies (20 atoms, 75 k-points, bands at 1 k-point): 44 s on 4 vCPUs (Intel Xeon).", "r²SCAN single point with band energies (60 atoms, 18 k-points, bands at 22 k-points, cell with vacuum): 1.7 min on 16 vCPUs (Intel Xeon).", "HSE06 single point, 4 runs (cell with vacuum): from 93 s (20 atoms, 16 k-points) to 10 min (120 atoms, 4 k-points) on 16 vCPUs (Intel Xeon), summing to 20 min.", "Together these used 45 vCPU-hours.", "These runs were for 4 cuts of its faces together."]}}